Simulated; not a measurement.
{"material": "WIr on AlN(10-10)", "family": "contacts to nitride semiconductors", "design": {"semiconductor": "AlN", "face": "(10-10)", "contact": "WIr"}, "name": "WIr on AlN(10-10)", "semiconductor": "AlN", "semiconductor_face": "(10-10)", "contact": "WIr", "contact_structure": "relaxed from COD 1523681", "contact_space_group": "Pmma", "spin": "none, so any magnetic order is left out", "terminating_element": null, "segregated_element": null, "method": "Periodic cells of alternating semiconductor and contact, each with two interfaces and its own orientation of the contact, which takes the strain. The learned potential PET-MAD chose each cell's endings and arrangement. Our DFT code then relaxed all but the semiconductor's middle in r²SCAN (PAW, 480 eV). A barrier joins r²SCAN's Fermi level to the bulk's HSE06 band edges through the electrostatic potential in that middle, with spin–orbit coupling in the valence edge. It and the interface energy are means of the cell's two interfaces. The interface energy is against the bulk semiconductor and the strained contact, whose strain energy is the learned potential's, at the chemical potentials given, which are in the middle of any range that is left free, and against the pure element for any added atoms. That with no reservoir has each cell at the potentials that favour it least, of those that the two crystals allow. A relaxation has settled once its forces are under 0.12 eV/Å and the next step promises under 0.03 eV, or once they are under 0.35 eV/Å and two steps have gained under 0.03 eV.", "check_against_measurements": {"summary": "This method failed its comparison with measurements on such contacts. Against published electron barriers of 13 contacts on GaN and AlN, it was 1.16 eV off (root mean square), though studies of n-type and p-type layers differ by more than that among themselves. Within one study, the difference between two contacts was 1.00 eV off, which is worse than the 0.42 eV of predicting none. AlGaN₂, BN, most compounds and interface energies are unchecked. That comparison came before the search was made to favour stoichiometric faces, and a rerun of most of its cases was still worse than predicting none. The calculated gaps of GaN and AlN are 3.15 and 5.61 eV, against a measured 3.43 (Liu et al., MRS Proceedings) and 6.02 (Physical Review B 82, 075208, 2010). So these values are this method's, and aren't known to be a real contact's.", "properties": {}}, "notes": ["every interface is clean and at 0 K; the search lets the outer 3 to 4 Å of each crystal mix, which for a reactive metal can take up most or all of the contact, as that may be only 11 Å thick", "the search is short and can miss the lowest arrangement, and the barriers have no image lowering or band bending", "the k-mesh is shifted to leave out the zone's centre, so states at a band's very edge aren't sampled; a negative barrier means that the Fermi level lies in the band, and its size is rough", "VASP supplied the band edges' small steps from the k-mesh to the true extrema, and the spin–orbit shift", "in choosing the cells, any more or less N than a stoichiometric face has was priced at whichever end of the semiconductor's range of chemical potentials favours it least"], "electron_barrier_eV": 3.04, "hole_barrier_eV": 2.57, "hse06_band_gap_eV": 5.61, "interface_energy_J_per_m2": 2.81, "interface_energy_with_no_reservoir_J_per_m2": 3.13, "values_are": "means over the cells", "cells_without_a_result": 0, "barrier_standard_error_eV": 0.19, "barrier_standard_error_is": "from the 0.27 eV by which such a contact's cells usually scatter", "chemical_potentials_against_the_elements_eV": {"Al": -1.63, "N": -1.63, "W": -0.3, "Ir": -0.3}, "cells": [{"contact_face": "(010)", "contact_strains_percent": [4.6, 3.0], "area_angstrom2": 46.3, "formula": "Al54Ir24N54W20", "electron_barrier_eV": 3.07, "hole_barrier_eV": 2.54, "interface_energy_J_per_m2": 3.02, "k_mesh": [6, 4, 1], "largest_force_eV_per_angstrom": 0.054, "relaxation_settled": true, "thickest_mixed_layer_angstrom": 0.0, "contact_atoms": 44, "contact_atoms_over_3.6_angstrom_from_the_semiconductors": 30, "structure_from_the_learned_potential": {"lattice_angstrom": [[0.0, 4.974, 0.0], [-9.318, 0.0, 0.0], [-0.001, 2.484, 39.674]], "species": ["Ir", "Ir", "Ir", "Ir", "W", "W", "W", "W", "Ir", "Ir", "Ir", "Ir", "Al", "N", "Al", "Al", "N", "N", "N", "N", "N", "Al", "Al", "Al", "Al", "Al", "Al", "N", "N", "N", "N", "N", "N", "Al", "Al", "Al", "Al", "N", "Al", "N", "Al", "N", "Al", "N", "Al", "N", "Al", "N", "Al", "N", "Al", "N", "Al", "N", "Al", "N", "Al", "N", "Al", "N", "Al", "N", "Al", "N", "Al", "N", "Al", "N", "Al", "N", "Al", "N", "Al", "N", "Al", "N", "Al", "N", "Al", "N", "Al", "N", "Al", "N", "Al", "N", "Al", "N", "Al", "N", "Al", "N", "Al", "N", "Al", "N", "Al", "Al", "Al", "N", "N", "N", "N", "N", "N", "Al", "Al", "Al", "Al", "Al", "Al", "N", "N", "N", "N", "N", "Al", "Al", "N", "Al", "Ir", "Ir", "Ir", "Ir", "W", "W", "W", "W", "Ir", "Ir", "Ir", "Ir", "W", "W", "W", "W", "Ir", "Ir", "Ir", "Ir", "W", "W", "W", "W", "Ir", "Ir", "Ir", "Ir", "W", "W", "W", "W"], "cartesian_positions_angstrom": [[-8.488, 3.365, -15.768], [-3.924, 3.367, -15.766], [-6.205, 1.594, -15.753], [-1.545, 1.559, -15.731], [-6.207, 4.14, -14.369], [-1.553, 4.059, -14.368], [-8.34, 0.878, -14.234], [-4.074, 0.874, -14.235], [-8.812, 3.376, -13.12], [-3.602, 3.367, -13.116], [-1.546, 1.332, -13.093], [-6.213, 1.83, -13.048], [-6.214, 4.934, -11.266], [-6.214, 3.031, -11.248], [-3.122, 0.058, -11.195], [-9.305, 5.029, -11.193], [-9.298, 3.144, -11.104], [-3.129, 3.146, -11.099], [-1.555, 0.653, -10.334], [-4.68, 0.591, -10.324], [-7.747, 0.591, -10.324], [-1.555, 2.546, -10.31], [-4.682, 2.476, -10.309], [-7.746, 2.475, -10.31], [-4.665, 4.973, -8.511], [-7.76, 4.973, -8.511], [-1.554, 4.991, -8.499], [-4.67, 3.078, -8.522], [-7.756, 3.078, -8.522], [-1.554, 3.101, -8.519], [-3.108, 0.604, -7.632], [0.0, 0.604, -7.632], [-6.213, 0.594, -7.622], [-9.314, 2.504, -7.62], [-3.112, 2.504, -7.62], [-6.213, 2.491, -7.61], [-6.212, 0.011, -5.822], [-6.212, 3.087, -5.827], [-3.107, 0.014, -5.824], [-3.106, 3.089, -5.833], [0.001, 0.014, -5.824], [0.0, 3.089, -5.833], [-7.765, 2.501, -4.931], [-7.765, 0.602, -4.931], [-4.659, 2.501, -4.931], [-4.659, 0.602, -4.931], [-1.553, 2.501, -4.931], [-1.553, 0.602, -4.931], [-4.659, 0.014, -3.138], [-4.659, 3.089, -3.138], [-1.553, 0.014, -3.138], [-1.553, 3.089, -3.138], [-7.765, 0.014, -3.138], [-7.765, 3.089, -3.138], [-6.212, 2.501, -2.242], [-6.212, 0.602, -2.242], [-3.106, 2.501, -2.242], [-3.106, 0.602, -2.242], [0.0, 2.501, -2.242], [0.0, 0.602, -2.242], [-3.106, 0.014, -0.448], [-3.106, 3.089, -0.448], [0.0, 0.014, -0.448], [0.0, 3.089, -0.448], [-6.212, 0.014, -0.448], [-6.212, 3.089, -0.448], [-4.659, 2.501, 0.448], [-4.659, 0.602, 0.448], [-1.553, 2.501, 0.448], [-1.553, 0.602, 0.448], [-7.765, 2.501, 0.448], [-7.765, 0.602, 0.448], [-1.553, 0.014, 2.242], [-1.553, 3.089, 2.242], [-7.765, 0.014, 2.242], [-7.765, 3.089, 2.242], [-4.659, 0.014, 2.242], [-4.659, 3.089, 2.242], [-3.106, 2.501, 3.138], [-3.106, 0.602, 3.138], [0.0, 2.501, 3.138], [0.0, 0.602, 3.138], [-6.212, 2.501, 3.138], [-6.212, 0.602, 3.138], [0.0, 0.014, 4.931], [0.0, 3.089, 4.931], [-6.212, 0.014, 4.931], [-6.212, 3.089, 4.931], [-3.106, 0.014, 4.931], [-3.106, 3.089, 4.931], [-1.553, 2.498, 5.822], [-1.553, 0.601, 5.826], [-7.765, 2.502, 5.824], [-7.766, 0.603, 5.833], [-4.658, 2.502, 5.824], [-4.659, 0.603, 5.833], [-1.552, 4.98, 7.609], [-4.653, 4.993, 7.62], [-7.769, 4.993, 7.62], [-1.551, 3.083, 7.622], [-7.765, 3.093, 7.633], [-4.657, 3.092, 7.633], [-6.211, 0.617, 8.518], [-0.01, 0.594, 8.521], [-3.095, 0.594, 8.521], [-6.211, 2.508, 8.501], [-3.098, 2.489, 8.511], [-0.004, 2.489, 8.512], [-0.02, 4.967, 10.309], [-3.083, 4.966, 10.309], [-6.211, 0.064, 10.31], [-3.084, 3.081, 10.322], [-0.016, 3.082, 10.324], [-6.21, 3.145, 10.34], [-4.637, 0.662, 11.099], [-7.785, 0.664, 11.099], [-4.64, 2.546, 11.194], [-7.777, 2.549, 11.199], [-1.552, 0.548, 11.248], [-1.55, 2.452, 11.268], [-1.554, 4.314, 13.05], [-6.209, 3.82, 13.088], [-8.264, 0.868, 13.116], [-4.16, 0.879, 13.117], [-3.686, 3.36, 14.234], [-8.737, 3.36, 14.236], [-6.216, 1.578, 14.361], [-1.552, 1.65, 14.37], [-6.208, 4.046, 15.728], [-1.55, 4.082, 15.753], [-8.588, 0.88, 15.765], [-3.836, 0.878, 15.766], [-8.515, 3.333, 17.049], [-3.906, 3.333, 17.048], [-1.556, 1.633, 17.087], [-6.213, 1.6, 17.114], [-1.548, 4.074, 18.472], [-6.208, 4.064, 18.459], [-8.537, 0.874, 18.478], [-3.883, 0.874, 18.479], [-8.538, 3.336, 19.834], [-3.878, 3.336, 19.834], [-1.554, 1.611, 19.846], [-6.213, 1.612, 19.826], [-1.548, 4.064, 21.214], [-6.205, 4.073, 21.202], [-8.54, 0.874, 21.194], [-3.877, 0.874, 21.196], [-8.562, 3.332, 22.617], [-3.854, 3.332, 22.617], [-1.552, 1.597, 22.558], [-6.212, 1.631, 22.584]]}, "structure_relaxed_in_r2scan": {"lattice_angstrom": [[0.0, 4.974, 0.0], [-9.318, 0.0, 0.0], [-0.002, 2.484, 39.635]], "species": ["Ir", "Ir", "Ir", "Ir", "W", "W", "W", "W", "Ir", "Ir", "Ir", "Ir", "Al", "N", "Al", "Al", "N", "N", "N", "N", "N", "Al", "Al", "Al", "Al", "Al", "Al", "N", "N", "N", "N", "N", "N", "Al", "Al", "Al", "Al", "N", "Al", "N", "Al", "N", "Al", "N", "Al", "N", "Al", "N", "Al", "N", "Al", "N", "Al", "N", "Al", "N", "Al", "N", "Al", "N", "Al", "N", "Al", "N", "Al", "N", "Al", "N", "Al", "N", "Al", "N", "Al", "N", "Al", "N", "Al", "N", "Al", "N", "Al", "N", "Al", "N", "Al", "N", "Al", "N", "Al", "N", "Al", "N", "Al", "N", "Al", "N", "Al", "Al", "Al", "N", "N", "N", "N", "N", "N", "Al", "Al", "Al", "Al", "Al", "Al", "N", "N", "N", "N", "N", "Al", "Al", "N", "Al", "Ir", "Ir", "Ir", "Ir", "W", "W", "W", "W", "Ir", "Ir", "Ir", "Ir", "W", "W", "W", "W", "Ir", "Ir", "Ir", "Ir", "W", "W", "W", "W", "Ir", "Ir", "Ir", "Ir", "W", "W", "W", "W"], "cartesian_positions_angstrom": [[-8.469, 3.377, -15.77], [-3.949, 3.377, -15.77], [-6.209, 1.594, -15.771], [-1.55, 1.553, -15.715], [-6.208, 4.13, -14.448], [-1.551, 4.111, -14.454], [-8.334, 0.917, -14.315], [-4.085, 0.917, -14.315], [-8.876, 3.398, -13.129], [-3.545, 3.399, -13.129], [-1.551, 1.35, -13.064], [-6.21, 1.856, -13.067], [-6.212, 4.961, -11.283], [-6.212, 3.048, -11.243], [-3.12, 0.066, -11.204], [-9.304, 5.04, -11.205], [-9.295, 3.152, -11.097], [-3.128, 3.152, -11.097], [-1.553, 0.66, -10.319], [-4.676, 0.598, -10.309], [-7.748, 0.598, -10.309], [-1.553, 2.552, -10.318], [-4.684, 2.483, -10.318], [-7.74, 2.482, -10.318], [-4.664, 4.976, -8.522], [-7.759, 4.976, -8.522], [-1.553, 4.995, -8.512], [-4.67, 3.081, -8.515], [-7.754, 3.081, -8.515], [-1.553, 3.104, -8.512], [-3.107, 0.605, -7.627], [0.002, 0.605, -7.627], [-6.212, 0.596, -7.618], [-9.312, 2.505, -7.627], [-3.111, 2.505, -7.627], [-6.212, 2.493, -7.615], [-6.212, 0.011, -5.828], [-6.212, 3.087, -5.822], [-3.106, 0.015, -5.83], [-3.106, 3.089, -5.829], [0.0, 0.015, -5.83], [0.0, 3.089, -5.829], [-7.765, 2.501, -4.931], [-7.765, 0.602, -4.931], [-4.659, 2.501, -4.931], [-4.659, 0.602, -4.931], [-1.553, 2.501, -4.931], [-1.553, 0.602, -4.931], [-4.659, 0.014, -3.138], [-4.659, 3.089, -3.138], [-1.553, 0.014, -3.138], [-1.553, 3.089, -3.138], [-7.765, 0.014, -3.138], [-7.765, 3.089, -3.138], [-6.212, 2.501, -2.242], [-6.212, 0.602, -2.242], [-3.106, 2.501, -2.242], [-3.106, 0.602, -2.242], [0.0, 2.501, -2.242], [0.0, 0.602, -2.242], [-3.106, 0.014, -0.448], [-3.106, 3.089, -0.448], [0.0, 0.014, -0.448], [0.0, 3.089, -0.448], [-6.212, 0.014, -0.448], [-6.212, 3.089, -0.448], [-4.659, 2.501, 0.448], [-4.659, 0.602, 0.448], [-1.553, 2.501, 0.448], [-1.553, 0.602, 0.448], [-7.765, 2.501, 0.448], [-7.765, 0.602, 0.448], [-1.553, 0.014, 2.242], [-1.553, 3.089, 2.242], [-7.765, 0.014, 2.242], [-7.765, 3.089, 2.242], [-4.659, 0.014, 2.242], [-4.659, 3.089, 2.242], [-3.106, 2.501, 3.138], [-3.106, 0.602, 3.138], [0.0, 2.501, 3.138], [0.0, 0.602, 3.138], [-6.212, 2.501, 3.138], [-6.212, 0.602, 3.138], [0.0, 0.014, 4.931], [0.0, 3.089, 4.931], [-6.212, 0.014, 4.931], [-6.212, 3.089, 4.931], [-3.106, 0.014, 4.931], [-3.106, 3.089, 4.931], [-1.553, 2.497, 5.828], [-1.553, 0.6, 5.823], [-7.765, 2.501, 5.83], [-7.765, 0.602, 5.83], [-4.658, 2.501, 5.83], [-4.658, 0.602, 5.83], [-1.553, 4.979, 7.616], [-4.654, 4.992, 7.628], [-7.77, 4.992, 7.628], [-1.553, 3.082, 7.618], [-7.766, 3.091, 7.627], [-4.657, 3.091, 7.627], [-6.212, 0.618, 8.512], [-0.011, 0.595, 8.515], [-3.095, 0.595, 8.515], [-6.212, 2.508, 8.513], [-3.1, 2.49, 8.522], [-0.006, 2.49, 8.522], [-0.025, 4.969, 10.319], [-3.081, 4.969, 10.319], [-6.212, 0.065, 10.318], [-3.089, 3.085, 10.31], [-0.017, 3.085, 10.31], [-6.212, 3.147, 10.32], [-4.636, 0.666, 11.098], [-7.787, 0.666, 11.098], [-4.645, 2.553, 11.205], [-7.779, 2.553, 11.205], [-1.553, 0.561, 11.244], [-1.553, 2.474, 11.284], [-1.552, 4.342, 13.068], [-6.211, 3.835, 13.065], [-8.204, 0.912, 13.13], [-4.218, 0.911, 13.13], [-3.677, 3.403, 14.316], [-8.745, 3.403, 14.316], [-6.211, 1.622, 14.456], [-1.552, 1.641, 14.45], [-6.211, 4.038, 15.716], [-1.552, 4.079, 15.772], [-8.61, 0.889, 15.772], [-3.812, 0.889, 15.771], [-8.506, 3.334, 17.08], [-3.917, 3.334, 17.08], [-1.552, 1.634, 17.106], [-6.211, 1.611, 17.147], [-1.552, 4.081, 18.458], [-6.211, 4.091, 18.435], [-8.53, 0.877, 18.461], [-3.892, 0.877, 18.461], [-8.54, 3.346, 19.818], [-3.882, 3.346, 19.818], [-1.552, 1.622, 19.821], [-6.211, 1.622, 19.816], [-1.552, 4.09, 21.202], [-6.211, 4.08, 21.178], [-8.551, 0.877, 21.176], [-3.871, 0.877, 21.176], [-8.576, 3.333, 22.556], [-3.846, 3.333, 22.556], [-1.552, 1.611, 22.491], [-6.211, 1.634, 22.532]]}}, {"contact_face": "(001)", "contact_strains_percent": [0.7, -6.7], "area_angstrom2": 46.3, "formula": "Al54Ir28N54W20", "electron_barrier_eV": 3.0, "hole_barrier_eV": 2.6, "interface_energy_J_per_m2": 2.61, "k_mesh": [6, 4, 1], "largest_force_eV_per_angstrom": 0.096, "relaxation_settled": true, "thickest_mixed_layer_angstrom": 0.0, "contact_atoms": 48, "contact_atoms_over_3.6_angstrom_from_the_semiconductors": 32, "structure_from_the_learned_potential": {"lattice_angstrom": [[0.0, 4.974, 0.0], [-9.318, 0.0, 0.0], [-3.487, 0.613, 39.557]], "species": ["W", "W", "W", "W", "Ir", "Ir", "Ir", "Ir", "Ir", "Ir", "Ir", "Ir", "Ir", "Ir", "W", "W", "Al", "Al", "N", "N", "N", "Al", "Al", "N", "Al", "N", "N", "Al", "N", "Al", "N", "Al", "Al", "N", "N", "N", "N", "Al", "Al", "Al", "Al", "N", "Al", "N", "Al", "N", "Al", "N", "Al", "N", "Al", "N", "Al", "N", "Al", "N", "Al", "N", "Al", "N", "Al", "N", "Al", "N", "Al", "N", "Al", "N", "Al", "N", "Al", "N", "Al", "N", "Al", "N", "Al", "N", "Al", "N", "Al", "N", "Al", "N", "Al", "N", "Al", "N", "Al", "N", "Al", "N", "Al", "N", "Al", "N", "Al", "N", "Al", "N", "Al", "Al", "Al", "N", "N", "N", "N", "Al", "Al", "N", "Al", "N", "Al", "N", "N", "Al", "N", "Al", "Al", "N", "N", "N", "Al", "Al", "W", "W", "Ir", "Ir", "Ir", "Ir", "Ir", "Ir", "Ir", "Ir", "Ir", "Ir", "W", "W", "W", "W", "W", "W", "W", "W", "Ir", "Ir", "Ir", "Ir", "Ir", "Ir", "Ir", "Ir", "W", "W", "W", "W"], "cartesian_positions_angstrom": [[-5.849, 2.475, -16.517], [-3.5, 3.718, -16.492], [-1.174, 4.959, -16.466], [-8.192, 1.255, -16.469], [-5.849, 4.959, -15.782], [-3.512, 1.244, -15.76], [-8.172, 3.73, -15.68], [-1.185, 2.475, -15.6], [-4.696, 3.113, -14.137], [-6.987, 1.767, -14.086], [-2.338, 4.447, -14.009], [-0.014, 0.57, -13.833], [-4.662, 0.621, -13.377], [-6.916, 4.213, -13.297], [-9.222, 2.976, -13.147], [-2.601, 2.098, -13.099], [-9.28, 0.121, -11.293], [-3.148, 4.877, -11.296], [-3.037, 2.962, -11.265], [-0.007, 3.121, -11.195], [-6.244, 3.204, -11.165], [-6.195, 0.084, -11.093], [-4.668, 2.489, -10.398], [-1.564, 0.562, -10.373], [-7.736, 2.551, -10.298], [-7.786, 0.674, -10.283], [-4.613, 0.601, -10.272], [-1.54, 2.454, -10.269], [-4.653, 3.078, -8.569], [-1.557, 4.971, -8.525], [-1.552, 3.074, -8.525], [-7.775, 5.002, -8.495], [-4.65, 4.973, -8.49], [-7.774, 3.108, -8.51], [-0.016, 0.603, -7.627], [-6.21, 0.605, -7.624], [-3.096, 0.592, -7.623], [-6.204, 2.506, -7.63], [-3.117, 2.489, -7.627], [-9.316, 2.5, -7.607], [-6.211, 0.014, -5.823], [-6.209, 3.089, -5.839], [-3.103, 0.011, -5.821], [-3.108, 3.085, -5.841], [-0.003, 0.015, -5.821], [-0.001, 3.09, -5.83], [-7.765, 2.501, -4.931], [-7.765, 0.602, -4.931], [-4.659, 2.501, -4.931], [-4.659, 0.602, -4.931], [-1.553, 2.501, -4.931], [-1.553, 0.602, -4.931], [-4.659, 0.014, -3.138], [-4.659, 3.089, -3.138], [-1.553, 0.014, -3.138], [-1.553, 3.089, -3.138], [-7.765, 0.014, -3.138], [-7.765, 3.089, -3.138], [-6.212, 2.501, -2.242], [-6.212, 0.602, -2.242], [-3.106, 2.501, -2.242], [-3.106, 0.602, -2.242], [0.0, 2.501, -2.242], [0.0, 0.602, -2.242], [-3.106, 0.014, -0.448], [-3.106, 3.089, -0.448], [0.0, 0.014, -0.448], [0.0, 3.089, -0.448], [-6.212, 0.014, -0.448], [-6.212, 3.089, -0.448], [-4.659, 2.501, 0.448], [-4.659, 0.602, 0.448], [-1.553, 2.501, 0.448], [-1.553, 0.602, 0.448], [-7.765, 2.501, 0.448], [-7.765, 0.602, 0.448], [-1.553, 0.014, 2.242], [-1.553, 3.089, 2.242], [-7.765, 0.014, 2.242], [-7.765, 3.089, 2.242], [-4.659, 0.014, 2.242], [-4.659, 3.089, 2.242], [-3.106, 2.501, 3.138], [-3.106, 0.602, 3.138], [0.0, 2.501, 3.138], [0.0, 0.602, 3.138], [-6.212, 2.501, 3.138], [-6.212, 0.602, 3.138], [0.0, 0.014, 4.931], [0.0, 3.089, 4.931], [-6.212, 0.014, 4.931], [-6.212, 3.089, 4.931], [-3.106, 0.014, 4.931], [-3.106, 3.089, 4.931], [-1.552, 2.502, 5.822], [-1.551, 0.603, 5.838], [-7.762, 2.498, 5.821], [-7.766, 0.599, 5.841], [-4.662, 2.502, 5.822], [-4.66, 0.604, 5.83], [-4.656, 4.988, 7.608], [-7.773, 4.978, 7.627], [-1.544, 4.996, 7.63], [-7.751, 3.081, 7.622], [-1.55, 3.094, 7.624], [-4.673, 3.091, 7.627], [-3.112, 0.624, 8.509], [-9.306, 2.489, 8.488], [-3.113, 2.518, 8.496], [-6.209, 0.589, 8.526], [-6.213, 2.486, 8.525], [-9.311, 0.594, 8.568], [-6.197, 4.942, 10.272], [-9.267, 3.093, 10.266], [-3.122, 3.165, 10.283], [-3.072, 0.069, 10.299], [-6.217, 3.049, 10.373], [-0.007, 4.98, 10.398], [-1.529, 2.578, 11.091], [-1.583, 0.725, 11.168], [-4.661, 0.636, 11.194], [-7.695, 0.477, 11.266], [-7.804, 2.393, 11.294], [-4.615, 2.608, 11.293], [-7.256, 4.582, 13.099], [-4.556, 0.481, 13.144], [-2.246, 1.718, 13.292], [-9.314, 3.103, 13.38], [-4.666, 3.051, 13.834], [-6.991, 1.954, 14.009], [-2.321, 4.247, 14.085], [-0.032, 0.622, 14.136], [-5.839, 4.956, 15.597], [-3.508, 1.239, 15.675], [-8.166, 3.727, 15.759], [-1.185, 2.468, 15.782], [-3.526, 3.738, 16.466], [-5.824, 2.466, 16.463], [-8.153, 1.227, 16.489], [-1.184, 4.957, 16.514], [-2.356, 1.857, 18.156], [-0.012, 3.089, 18.168], [-4.678, 0.608, 18.12], [-6.994, 4.332, 18.133], [-0.013, 0.606, 18.939], [-6.992, 1.847, 18.923], [-2.353, 4.342, 18.932], [-4.674, 3.096, 18.92], [-1.188, 2.476, 20.625], [-8.161, 3.711, 20.616], [-3.513, 1.23, 20.629], [-5.83, 4.954, 20.631], [-1.188, 4.964, 21.399], [-8.16, 1.224, 21.388], [-3.514, 3.714, 21.434], [-5.828, 2.465, 21.42]]}, "structure_relaxed_in_r2scan": {"lattice_angstrom": [[0.0, 4.974, 0.0], [-9.318, 0.0, 0.0], [-3.496, 0.634, 39.559]], "species": ["W", "W", "W", "W", "Ir", "Ir", "Ir", "Ir", "Ir", "Ir", "Ir", "Ir", "Ir", "Ir", "W", "W", "Al", "Al", "N", "N", "N", "Al", "Al", "N", "Al", "N", "N", "Al", "N", "Al", "N", "Al", "Al", "N", "N", "N", "N", "Al", "Al", "Al", "Al", "N", "Al", "N", "Al", "N", "Al", "N", "Al", "N", "Al", "N", "Al", "N", "Al", "N", "Al", "N", "Al", "N", "Al", "N", "Al", "N", "Al", "N", "Al", "N", "Al", "N", "Al", "N", "Al", "N", "Al", "N", "Al", "N", "Al", "N", "Al", "N", "Al", "N", "Al", "N", "Al", "N", "Al", "N", "Al", "N", "Al", "N", "Al", "N", "Al", "N", "Al", "N", "Al", "Al", "Al", "N", "N", "N", "N", "Al", "Al", "N", "Al", "N", "Al", "N", "N", "Al", "N", "Al", "Al", "N", "N", "N", "Al", "Al", "W", "W", "Ir", "Ir", "Ir", "Ir", "Ir", "Ir", "Ir", "Ir", "Ir", "Ir", "W", "W", "W", "W", "W", "W", "W", "W", "Ir", "Ir", "Ir", "Ir", "Ir", "Ir", "Ir", "Ir", "W", "W", "W", "W"], "cartesian_positions_angstrom": [[-5.83, 2.45, -16.519], [-3.47, 3.68, -16.496], [-1.154, 4.923, -16.468], [-8.173, 1.227, -16.478], [-5.824, 4.934, -15.777], [-3.499, 1.204, -15.738], [-8.157, 3.7, -15.625], [-1.166, 2.44, -15.58], [-4.665, 3.074, -14.104], [-6.962, 1.741, -14.085], [-2.293, 4.408, -14.004], [0.018, 0.592, -13.794], [-4.643, 0.576, -13.397], [-6.889, 4.204, -13.277], [-9.279, 3.013, -13.171], [-2.568, 2.009, -13.142], [-9.276, 0.122, -11.278], [-3.15, 4.889, -11.291], [-3.047, 2.975, -11.27], [-0.005, 3.143, -11.185], [-6.244, 3.215, -11.164], [-6.193, 0.101, -11.099], [-4.662, 2.492, -10.412], [-1.56, 0.58, -10.361], [-7.742, 2.566, -10.313], [-7.782, 0.69, -10.268], [-4.621, 0.609, -10.25], [-1.547, 2.472, -10.294], [-4.655, 3.084, -8.558], [-1.557, 4.982, -8.541], [-1.554, 3.084, -8.523], [-7.775, 5.013, -8.502], [-4.653, 4.979, -8.494], [-7.775, 3.118, -8.504], [-0.017, 0.61, -7.62], [-6.213, 0.611, -7.612], [-3.095, 0.596, -7.617], [-6.206, 2.512, -7.638], [-3.117, 2.494, -7.636], [-9.319, 2.508, -7.618], [-6.212, 0.016, -5.827], [-6.209, 3.091, -5.832], [-3.103, 0.012, -5.829], [-3.107, 3.086, -5.834], [-0.004, 0.016, -5.829], [-0.002, 3.092, -5.823], [-7.765, 2.501, -4.931], [-7.765, 0.602, -4.931], [-4.659, 2.501, -4.931], [-4.659, 0.602, -4.931], [-1.553, 2.501, -4.931], [-1.553, 0.602, -4.931], [-4.659, 0.014, -3.138], [-4.659, 3.089, -3.138], [-1.553, 0.014, -3.138], [-1.553, 3.089, -3.138], [-7.765, 0.014, -3.138], [-7.765, 3.089, -3.138], [-6.212, 2.501, -2.242], [-6.212, 0.602, -2.242], [-3.106, 2.501, -2.242], [-3.106, 0.602, -2.242], [0.0, 2.501, -2.242], [0.0, 0.602, -2.242], [-3.106, 0.014, -0.448], [-3.106, 3.089, -0.448], [0.0, 0.014, -0.448], [0.0, 3.089, -0.448], [-6.212, 0.014, -0.448], [-6.212, 3.089, -0.448], [-4.659, 2.501, 0.448], [-4.659, 0.602, 0.448], [-1.553, 2.501, 0.448], [-1.553, 0.602, 0.448], [-7.765, 2.501, 0.448], [-7.765, 0.602, 0.448], [-1.553, 0.014, 2.242], [-1.553, 3.089, 2.242], [-7.765, 0.014, 2.242], [-7.765, 3.089, 2.242], [-4.659, 0.014, 2.242], [-4.659, 3.089, 2.242], [-3.106, 2.501, 3.138], [-3.106, 0.602, 3.138], [0.0, 2.501, 3.138], [0.0, 0.602, 3.138], [-6.212, 2.501, 3.138], [-6.212, 0.602, 3.138], [0.0, 0.014, 4.931], [0.0, 3.089, 4.931], [-6.212, 0.014, 4.931], [-6.212, 3.089, 4.931], [-3.106, 0.014, 4.931], [-3.106, 3.089, 4.931], [-1.553, 2.503, 5.827], [-1.551, 0.604, 5.832], [-7.762, 2.499, 5.829], [-7.766, 0.599, 5.834], [-4.662, 2.503, 5.829], [-4.66, 0.605, 5.824], [-4.66, 4.994, 7.618], [-7.775, 4.98, 7.637], [-1.547, 4.998, 7.638], [-7.754, 3.082, 7.617], [-1.553, 3.097, 7.613], [-4.676, 3.097, 7.619], [-3.116, 0.632, 8.504], [-9.312, 2.491, 8.495], [-3.116, 2.526, 8.502], [-6.213, 0.597, 8.523], [-6.215, 2.496, 8.541], [-9.313, 0.596, 8.559], [-6.206, 4.959, 10.295], [-9.279, 3.095, 10.252], [-3.123, 3.178, 10.268], [-3.084, 0.08, 10.313], [-6.218, 3.068, 10.36], [-0.003, 4.979, 10.412], [-1.534, 2.587, 11.099], [-1.586, 0.728, 11.163], [-4.665, 0.659, 11.185], [-7.706, 0.489, 11.27], [-7.806, 2.403, 11.294], [-4.617, 2.611, 11.277], [-7.233, 4.502, 13.144], [-4.623, 0.534, 13.173], [-2.237, 1.724, 13.279], [-9.309, 3.071, 13.398], [-4.644, 3.088, 13.793], [-6.955, 1.928, 14.0], [-2.304, 4.232, 14.088], [-0.01, 0.595, 14.104], [-5.827, 4.935, 15.58], [-3.501, 1.223, 15.626], [-8.159, 3.698, 15.733], [-1.167, 2.451, 15.782], [-3.524, 3.724, 16.48], [-5.82, 2.443, 16.467], [-8.139, 1.203, 16.496], [-1.175, 4.937, 16.52], [-2.339, 1.84, 18.155], [0.011, 3.07, 18.178], [-4.66, 0.593, 18.12], [-6.977, 4.319, 18.13], [-0.002, 0.586, 18.939], [-6.982, 1.833, 18.924], [-2.34, 4.325, 18.93], [-4.659, 3.078, 18.921], [-1.171, 2.462, 20.631], [-8.145, 3.694, 20.626], [-3.498, 1.215, 20.634], [-5.817, 4.944, 20.635], [-1.176, 4.948, 21.405], [-8.142, 1.204, 21.384], [-3.499, 3.703, 21.441], [-5.816, 2.454, 21.426]]}}], "notes_on_the_results": {"notes": ["the search could add or remove atoms at the chemical potentials given, as if from a reservoir, and the interface energy includes what that gained; had the two crystals been their only source, with pure elements left over, the same cells would give 3.13 J/m², or less if those elements reacted in turn"]}, "run_times": ["structure search with the learned potential PET-MAD, 3 runs (152 to 156 atoms): 576 to 871 s each on 16 vCPUs (AMD EPYC).", "r²SCAN relaxation in our DFT code, 2 runs (152 to 156 atoms): 290 to 458 s each on 16 vCPUs (Intel Xeon).", "r²SCAN single point in our DFT code (152 atoms): 825 s on 16 vCPUs (Intel Xeon).", "r²SCAN single point in our DFT code (156 atoms): 269 s on 16 vCPUs (Intel Xeon)."]}